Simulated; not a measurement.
{"material": "amorphous Si₅₀H₃₃N₁₇ at 1.855 g/cm³", "nominal_atomic_percent": {"H": 33.0, "N": 17.0, "Si": 50.0}, "how_its_cells_were_made": "Learned potentials (NEPs) cooled 6 melts of about 129 atoms (starting temperature 2700 to 3400 K) at 6 to 24 K/ps, at the stated density. Of several coolings of each, the amorphous one of lowest energy was annealed by the learned potential PET-MAD. The amorphous ones were 4 from NEP89 and 2 from the NEP fitted to PBEsol. VASP, in r²SCAN+rVV10 without spin, then relaxed each glass's atoms at 0 K. Springs hindered gas molecules from forming while it was hot. The density is an input. So fast a quench leaves far more dangling bonds than a real film has, and the composition may really crystallise or unmix.", "cell": "Number 5 of 6. One cell's values scatter about the glass's.", "atoms_in_the_cell": {"H": 44, "N": 22, "Si": 66}, "structure": {"method": "A learned potential's quench, last relaxed in r²SCAN+rVV10 by our DFT code.", "cubic_cell_side_angstrom": 12.546, "positions_angstrom": {"H": [[4.92, 2.28, 1.11], [2.25, 1.8, 0.85], [0.79, 2.59, 2.8], [6.54, 0.19, 11.87], [12.44, 1.37, 0.46], [9.14, 1.4, 2.6], [11.07, 11.9, 0.64], [4.39, 2.78, 9.3], [7.97, 3.43, 1.67], [3.52, 12.15, 0.77], [9.1, 0.6, 1.17], [11.04, 0.67, 4.59], [4.8, 1.76, 11.38], [11.83, 1.14, 10.36], [11.64, 10.27, 8.11], [11.96, 10.52, 3.68], [12.39, 12.5, 6.92], [10.1, 9.93, 10.6], [8.64, 11.43, 12.15], [5.29, 5.03, 0.27], [2.11, 5.28, 9.42], [11.08, 6.68, 11.17], [10.98, 4.55, 10.39], [11.01, 8.59, 3.79], [10.92, 0.66, 8.32], [0.5, 8.71, 3.17], [1.24, 2.77, 9.65], [4.11, 8.93, 7.1], [0.18, 7.24, 8.03], [7.04, 10.3, 8.82], [0.64, 9.01, 9.71], [1.76, 8.62, 7.09], [7.84, 0.32, 9.47], [3.53, 12.06, 9.76], [12.11, 10.33, 5.76], [5.43, 11.92, 4.37], [8.8, 6.37, 0.92], [11.38, 11.99, 3.27], [12.31, 7.09, 1.16], [12.14, 11.32, 10.51], [7.9, 3.65, 11.61], [10.23, 9.86, 1.74], [0.85, 1.64, 5.02], [10.85, 4.54, 2.73]], "N": [[8.99, 0.49, 2.17], [1.61, 0.41, 11.23], [6.33, 7.45, 0.49], [2.2, 10.32, 11.39], [8.61, 8.78, 12.33], [7.96, 10.53, 2.01], [1.47, 11.86, 1.2], [3.06, 8.22, 9.4], [6.24, 10.28, 12.5], [3.61, 6.66, 1.49], [8.92, 7.75, 9.61], [6.11, 0.05, 1.89], [6.03, 8.27, 10.31], [12.04, 11.26, 2.97], [2.47, 9.21, 1.46], [4.63, 5.9, 9.72], [4.12, 8.17, 11.83], [11.12, 7.67, 11.42], [1.5, 7.75, 11.88], [3.33, 6.39, 7.31], [12.46, 9.66, 0.47], [4.05, 12.15, 12.44]], "Si": [[5.45, 2.1, 10.09], [2.97, 11.85, 11.11], [4.42, 7.54, 10.25], [5.33, 6.21, 1.18], [6.31, 5.48, 9.28], [4.65, 10.73, 7.21], [9.59, 8.53, 4.28], [3.09, 4.04, 5.07], [8.99, 9.94, 6.09], [7.21, 7.67, 9.21], [2.91, 7.85, 0.44], [7.98, 7.61, 0.97], [6.35, 4.98, 7.03], [1.86, 8.84, 10.52], [2.52, 10.7, 4.48], [2.97, 6.71, 3.17], [5.7, 11.94, 0.25], [8.8, 3.09, 8.57], [6.23, 8.8, 4.6], [9.78, 1.03, 5.32], [3.38, 5.25, 8.65], [7.55, 3.1, 6.58], [7.19, 3.29, 2.95], [0.27, 0.05, 10.15], [4.23, 1.22, 6.24], [1.49, 1.61, 3.67], [5.75, 8.7, 11.99], [11.6, 7.34, 7.04], [11.38, 10.64, 1.33], [7.27, 8.49, 6.81], [10.47, 4.65, 8.98], [8.16, 6.37, 6.55], [4.96, 6.9, 4.32], [12.14, 5.41, 5.57], [1.55, 10.28, 0.45], [4.38, 5.68, 6.09], [8.02, 12.06, 5.17], [6.59, 0.92, 6.62], [9.7, 8.55, 10.97], [3.22, 3.2, 7.27], [1.27, 11.98, 2.93], [7.91, 9.01, 2.86], [1.2, 2.56, 8.17], [10.36, 4.79, 4.12], [8.7, 6.36, 4.29], [3.81, 2.01, 4.05], [6.46, 0.36, 8.88], [11.23, 9.68, 6.8], [7.25, 3.55, 10.27], [5.5, 1.68, 2.35], [10.38, 1.76, 7.47], [2.97, 8.02, 7.69], [7.96, 10.3, 0.29], [12.43, 7.97, 12.52], [9.73, 6.74, 8.33], [1.27, 0.83, 0.3], [11.87, 3.7, 7.33], [8.85, 3.06, 4.64], [7.63, 12.09, 2.69], [1.36, 5.09, 3.9], [1.99, 8.8, 3.13], [2.71, 11.84, 6.66], [6.57, 5.6, 3.21], [5.66, 10.76, 9.29], [0.94, 0.25, 7.88], [4.84, 10.64, 4.84]]}}, "density": {"method": "It's an input.", "g_per_cm3": 1.86}, "pressure": {"method": "The static pressure at that density, in r²SCAN+rVV10 by our DFT code.", "known_error": "It was within 1.5 GPa of VASP's in 19 films. It depends on the quench, and isn't a prediction of a deposited film's stress.", "gpa": -0.3}, "thermal_conductivity": {"method": "Calculated by the harmonic theory of Allen and Feldman, in r²SCAN+rVV10 without spin, by our plane-wave PAW DFT code. That relaxed the cell's atoms again at its volume, to 0.003 eV/Å, and found its force constants by perturbation theory, at 500 eV and the k-point (¼, ¼, ¼). They were interpolated to 4×4×4 wavevectors. The long-ranged forces of the Born charges are left out in this cell, and the levels there are smeared by 0.05 eV. A mode's diffusivity sums its couplings to the others by the heat flux, and we gave that sum's delta function a Gaussian's standard deviation of 1.2 meV, which is four spacings of the lower half of the modes. The modes have Bose–Einstein statistics, and the structure is frozen at every temperature. Anharmonicity, the long free paths of sound waves, any electrons' heat and a film's interfaces are left out.", "known_error": "It failed its check, and can read far too low. For 17 films of silicon nitride, silicon and carbon at room temperature, it gave a median 0.7 of the measured value, and 0.4 to 1.0 for eight in ten. It told them apart no better than one constant does. Hydrogenated silicon came out at a third of the measured value, and a bulk diamond-like carbon at under a tenth. Three carbon films read 0.8 to 1.5 at room temperature, and 0.4 to 0.9 at 100 K.", "at_300_k_w_per_m_k": 0.43, "along_x_y_and_z_at_300_k_w_per_m_k": [0.433, 0.427, 0.428], "by_temperature_w_per_m_k": {"100 K": 0.25, "150 K": 0.328, "200 K": 0.376, "250 K": 0.408, "300 K": 0.43, "400 K": 0.456, "500 K": 0.471, "600 K": 0.479}, "notes_on_the_results": {"cautions": ["Its response to a field was very uneven, or off by over 10% by the program's estimate, so it was run again without the field."]}}, "run_times": ["r²SCAN+rVV10 relaxation, perturbation theory with a field and Allen–Feldman sums in our DFT code (132 atoms): 2,034 s on 16 vCPUs (AMD EPYC).", "r²SCAN+rVV10 relaxation, perturbation theory and Allen–Feldman sums in our DFT code (132 atoms): 2,112 s on 16 vCPUs (AMD EPYC)."]}